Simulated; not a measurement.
{"step": "H2* + F* → HF* + H*", "face": "TiN(100)", "about": "Part of a network of reactions for the thermal atomic layer deposition of TiN on itself. The slab was cut from the crystal at rev-vdW-DF2's lattice (a = 4.230 Å), and is 6.4 Å thick, with its lowest 50% of atoms held and N and Ti outermost. In rev-vdW-DF2 it had the lowest surface energy of 6 endings with the film's own formula, of 6 low-index faces that aren't polar, each in its smallest cell. In rev-vdW-DF2's tests of this slab with Cl, CO and an adatom, a finer k-mesh than the energies' moved an energy of adsorption by up to 0.03 eV (1.4%), a wider cell (where the site was the same) by 0.010 eV (0.5%), and more held layers by 0.12 eV (6.2%), where the percentages are of those energies' mean size. Its low work function can bring the program's warning of density in the vacuum, but 7.5 Å more vacuum moved the energies of NH₃, NH₂ and Br by under 0.001 eV (0.1% of their binding). Vibrations are taken on a rigid slab, so by the reduced mass the stretch of a bond to one of its N, other than H's, can be a quarter or more too low.", "method": "Plane-wave PAW DFT in our DFT code. rev-vdW-DF2 made the structures and vibrations, from starts that learned potentials proposed, and r²SCAN+rVV10, optB88-vdW and RPBE are single points on those structures. optB88-vdW is close kin to rev-vdW-DF2, so their agreement shows little, and RPBE has no dispersion, so it binds large fragments too weakly. A star marks what is adsorbed. Each fragment is alone in its cell on a clean face, where a film that grows is crowded and rough. Energies are electronic, with no zero-point energy unless they say so. The slab is Ti48N48, with its lowest 48 atoms held, in a cell of 1.07 nm² by 22.5 Å, with a dipole correction. Its k-mesh is 2×2 shifted for structures and 3×3 for energies, which are extrapolated from a Gaussian smearing of 0.2 eV. Each energy had a search for lower electronic states. rev-vdW-DF2's also tested for a magnet, and the other methods have spin only where it found one. Wavenumbers are with the slab held still, so by the reduced mass the stretch of a bond to one of its atoms is too low, by up to about half where that atom is much the lighter. Reactants and products are each at their lowest found, and apart, from runs that aren't among those timed here. For a metal complex that any cycle doses, a whole silane, H2, O2, O3 and N2O, that is only among the forms in which it lands from the gas. Atoms count as bonded within 1.22 times the sum of their covalent radii plus 0.1 Å, and hollows of different stacking aren't told apart.", "search": "The learned potential PET-MAD began 18 scans and 40 guesses with the bonds half made, and refined the lowest, which it also tried at 24 other places. Another learned potential climbed from 32 copies of the lowest tops. DFT tried 2 of the lowest paths, and a lower one may exist. Moves between sites and conformers are taken to be faster than the step. One calculator jumped between all these structures, which is the likely cause of any warning on its trajectory's energy.", "known_errors": ["Against 15 barriers of small molecules on Ru, Rh, Ir and NiAl, derived from measurements (three are those of functionals that match molecular beams, one of them RPBE), the mean absolute error was 0.41 eV (46% of the mean size) in rev-vdW-DF2, 0.50 (55%) in r²SCAN+rVV10, 0.35 (39%) in optB88-vdW and 0.16 (18%) in RPBE. On average rev-vdW-DF2 put the 7 from the gas 0.56 eV (77%) too low, the 5 splittings on the surface 0.29 eV (31%) too low and the 3 recombinations 0.28 eV (22%) too high. In rev-vdW-DF2, 29 differences between them of over 0.2 eV (0.87 on average) were 58% off, and 86% had the right sign. So rev-vdW-DF2 missed our pass mark (0.2 eV and 25%, with differences under 50% off and 85% right in sign). RPBE met it. Trends between faces are barely tested. No measured case had a halogen, a precursor or a large ligand, or was on Mo or a silicide.", "A random 162 steps were searched again on PET-MAD alone, about three times as hard and from another seed. In rev-vdW-DF2 its top was over 0.1 eV lower (about 14% of a typical barrier) in 24, and that much higher in 11. Only 10 of the lower ones were converged saddles that lead to the products, and those were at most 0.5 eV lower.", "As a test of the program alone, VASP made r²SCAN+rVV10 single points on the same structures for 1099 steps of smaller fragments without spin. Its barriers differed from our DFT code's by a mean 0.004 eV (0.6% of their mean size), and by at most 0.03."], "outcome": "The top is a saddle that was converged on DFT's forces, with a negative curvature along its mode. DFT relaxations from its two sides gave the structures before and after it. Those could stop at 0.05 eV/Å, so either may be a shelf and no true minimum. It's the highest point of a path of several stages, not all of which DFT followed. The reactants are still whole on both sides of this saddle, so it only changes how they're bound. A further search went on from there towards the products, and its top lies 0.05 eV lower in rev-vdW-DF2.", "top_above_the_reactants_eV": {"rev-vdW-DF2": 1.48, "r²SCAN+rVV10": 1.56, "optB88-vdW": 1.54, "RPBE": 1.5, "range": "0.08 eV, 5% of their mean size (0.08 eV without RPBE)"}, "rates": {"about": "By transition-state theory, at kT/h over the highest in free energy of the top and the two sides, with no tunnelling, diffusion or count of equivalent paths. Where two fragments meet, a constant is per site, and is to be multiplied by both coverages. The adsorbate's atoms vibrate harmonically on a rigid slab, with imaginary modes and those under 50 cm⁻¹ raised to that, which understates the entropy of what is loosely bound.", "°C": [200, 300, 400], "forward": {"rev-vdW-DF2_zero_point_change_to_the_top_eV": -0.06, "rev-vdW-DF2_prefactor_over_the_top_at_300_°C_per_s": "1.7e+12", "log10_rate_constant_per_s": {"rev-vdW-DF2": [-2.9, -0.3, 1.5], "r²SCAN+rVV10": [-3.7, -1.0, 0.9], "optB88-vdW": [-3.5, -0.8, 1.1], "RPBE": [-3.0, -0.4, 1.4], "range": [0.8, 0.7, 0.6], "range_without_RPBE": [0.8, 0.7, 0.6]}}}, "in_rev-vdW-DF2": {"apart": {"H2*": "no bond to the slab", "F*": "F to 1 Ti", "H*": "H to 1 Ti"}, "along_the_path": {"before": {"eV_against_the_top_on_the_structures_mesh": -1.57, "parting_H1–H2_Å": 0.77, "forming_H2–F3_Å": 2.4, "bonded": "F to 1 Ti"}, "top": {"eV_against_the_top_on_the_structures_mesh": 0.0, "parting_H1–H2_Å": 1.11, "forming_H2–F3_Å": 1.15, "bonded": "H to 1 Ti; F to 1 Ti"}, "after": {"eV_against_the_top_on_the_structures_mesh": -1.56, "parting_H1–H2_Å": 0.77, "forming_H2–F3_Å": 2.4, "bonded": "F to 1 Ti"}}, "at_the_top": {"bonds_to_the_slab_Å": {"H1–Ti(s)": [2.02], "F3–Ti(s)": [2.46]}, "own_bonds_Å": {"H2–F3": 1.15}, "bader_charge_e": -0.72, "bader_charges_e": {"H1": -0.48, "H2": 0.5, "F3": -0.74}, "work_function_eV": {"clean": 3.17, "with_it": 3.93}, "d_band_centre_of_the_bonded_atoms_when_clean_eV": 0.79, "largest_move_of_a_slab_atom_Å": 0.2, "wavenumbers_cm-1": "750i 73 130 267 453 882 1205 1233 1408", "structure_Å": "H1 0.00 0.00 1.88; H2 -1.08 -0.21 2.02; F3 -2.20 -0.43 2.15; Ti(s) 0.74 0.15 0.00; Ti(s) -3.28 -0.66 -0.05"}}, "notes": ["HF* has no energy, as it relaxed to F* + H*."], "doubts": ["Some of these results are doubtful; see the notes after them."], "notes_on_the_results": {"doubts": ["No minimum was found for HF on this face, so the barrier leaves out the products. With HF as a gas they lie 2.00 eV above the reactants in rev-vdW-DF2, and 0.51 eV above this top, so freeing it takes at least that much more."]}, "run_times": ["a search for a fragment's poses with the learned potential PET-MAD (98 atoms): 130 s on 16 vCPUs (AMD EPYC).", "a search for a step's saddles with the learned potential PET-MAD, 2 runs (99 atoms): 1,742 to 3,776 s each on 16 vCPUs (Intel Xeon).", "rev-vdW-DF2 search for a saddle and its ends in our DFT code, with the learned potential PET-MAD choosing the steps, 2 runs (99 atoms): 631 to 665 s each on 16 vCPUs (AMD EPYC, Intel Xeon).", "rev-vdW-DF2 relaxation of a slab in our DFT code (96 atoms): 72 s on 16 vCPUs (Intel Xeon).", "rev-vdW-DF2 single point on a slab in our DFT code, with a search for lower electronic states, 3 runs (96 to 99 atoms): 50 to 517 s each on 16 vCPUs (AMD EPYC, Intel Xeon).", "r²SCAN+rVV10 single point on a slab in our DFT code, with a search for lower electronic states, 2 runs (96 to 99 atoms): 131 to 151 s each on 16 vCPUs (AMD EPYC).", "optB88-vdW single point on a slab in our DFT code, with a search for lower electronic states, 2 runs (96 to 99 atoms): 105 to 141 s each on 16 vCPUs (Intel Xeon).", "RPBE single point on a slab in our DFT code, with a search for lower electronic states, 2 runs (96 to 99 atoms): 37 to 47 s each on 16 vCPUs (AMD EPYC, Intel Xeon).", "searches for saddles and their ends with a learned potential, and not DFT (99 atoms): 20 s on one shared H100.", "rev-vdW-DF2 force constants of an adsorbate by finite differences in our DFT code (99 atoms): 404 s on 16 vCPUs (Intel Xeon)."]}